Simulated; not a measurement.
{"formula": "HfNi5Sb", "space_group": "P4/mmm", "property": "relaxed structure and formation energy", "method": {"name": "r²SCAN", "program": "dft", "known_error": "On alloys and other crystals with few anions or none in our tests, it missed measured formation enthalpies by 0.05 eV per atom and volumes by 1.5% on average. Its competing phases and elements may have used any of our builds. Put on one zero, their energies agreed within 0.13 meV per atom in nine of ten, but about one magnetic run in fifty ended in another state."}, "notes": ["The values with spin–orbit coupling rest on a further run, with no atom moved. All the others leave it out.", "The hull is built from a list of measured and predicted phases of these elements, in the same method. Most of those were relaxed by a learned potential and then loosely by DFT, which in a few left the potential's cell as it was.", "In our tests the cohesive energies of 22 transition metals missed by 0.4 eV per atom on average, and a compound carries its elements' errors in proportion.", "The states at the Fermi level are averaged over about 0.1 eV.", "A label such as Ni1 counts that element's sites, in the structure's order.", "The formation energy is relative to hcp Hf, ferromagnetic fcc Ni and rhombohedral Sb.", "Our list of phases has no other structure of this formula, so none was compared."], "structure": {"cell": {"a": 3.688, "c": 7.215}, "sites": [["Hf", "1a", 0, 0, 0], ["Ni", "1c", 0.5, 0.5, 0], ["Ni", "4i", 0, 0.5, 0.2556], ["Sb", "1d", 0.5, 0.5, 0.5]], "relaxed_in": "r²SCAN", "before_relaxation": {"source": "a guess, made by putting other elements into a known structure and scaling its cell", "space_group": "P4/mmm", "cell": {"a": 3.842, "c": 6.659}, "sites": [["Hf", "1a", 0, 0, 0], ["Ni", "1c", 0.5, 0.5, 0], ["Ni", "4i", 0, 0.5, 0.2973], ["Sb", "1d", 0.5, 0.5, 0.5]]}}, "values": {"formation_energy_eV_per_atom": -0.247, "energy_above_hull_meV_per_atom": 112, "cohesive_energy_eV_per_atom": 4.84, "band_gap_eV": 0.0, "states_at_fermi_level_per_eV_per_atom": 0.49, "unenhanced_sommerfeld_coefficient_mJ_per_K2_per_mol_of_atoms": 1.15, "density_g_per_cm3": 10.05, "volume_Å3_per_atom": 14.02, "magnetic_order": "none", "formation_energy_with_spin_orbit_eV_per_atom": -0.249, "band_gap_with_spin_orbit_eV": 0.0, "states_at_fermi_level_with_spin_orbit_per_eV_per_atom": 0.49, "dimensions_of_bonding": 3, "is_polar": false, "nearest_neighbours_Å": {"Ni–Sb": 2.55, "Hf–Ni": 2.61}, "neighbours": {"Hf": "12 Ni at 2.61 Å [cuboctahedron]", "Ni1": "4 Hf at 2.61 Å and 8 Ni at 2.61 Å [cuboctahedron]", "Ni2": "2 Sb at 2.55 Å, 6 Ni at 2.61 Å and 2 Hf at 2.61 Å", "Sb": "8 Ni at 2.55 Å [distorted cube]"}, "shortest_distances_of_other_pairs_Å": {"Hf–Hf": 3.69, "Sb–Sb": 3.69}, "lowest_mixture_of_other_formulas": [{"formula": "HfNi3", "space_group": "P6_3/mmc", "share_of_atoms": 0.571, "formation_energy_eV_per_atom": -0.501}, {"formula": "NiSb", "space_group": "P6_3/mmc", "share_of_atoms": 0.286, "formation_energy_eV_per_atom": -0.255, "structure_is_from": "the Materials Project"}, {"formula": "Ni", "share_of_atoms": 0.143}], "energy_above_that_mixture_meV_per_atom": 112}, "notes_on_the_results": {"notes": ["DFT reaches this structure both by itself and after a learned potential has taken the relaxation's first steps. No distortion of lower symmetry was looked for, except any that an order of spins or orbitals brings, so the crystal may be unstable against one.", "No lower state came from starting with parallel spins."]}, "run_times": {"relaxation_and_ground_state": ["The learned potential PET-OMat, first guess at the structure, which DFT may not use (7 atoms): 7 s on 4 vCPUs (AMD EPYC).", "r²SCAN single point, 6 runs (7 atoms): from 8 s (100 k-points, spin-polarised) to 17 s (968 k-points) on 4 vCPUs (AMD EPYC), summing to 69 s.", "r²SCAN relaxation, 3 runs (7 atoms): from 7 s (150 k-points, 2 steps) to 11 s (150 k-points, 7 steps) on 4 vCPUs (AMD EPYC), summing to 28 s.", "r²SCAN single point with band energies (7 atoms, 432 k-points, bands at 214 k-points): 25 s on 4 vCPUs (AMD EPYC).", "r²SCAN single point with density of states (7 atoms, 216 k-points, 1,728-point k-mesh for the density of states): 17 s on 4 vCPUs (AMD EPYC).", "r²SCAN+SOC single point with density of states (7 atoms, 216 k-points, 1,728-point k-mesh for the density of states): 19 s on 16 vCPUs (AMD EPYC).", "Together these used 15 vCPU-minutes."]}}